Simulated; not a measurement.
{"formula": "Ba3CaTe2O9", "space_group": "P-3m1", "property": "plasma frequency and Fermi velocity", "method": {"name": "r²SCAN", "program": "The DFT code and BoltzTraP2 26.3.1", "known_error": "In our tests on 28 metals, its plasma frequencies missed the measured ones by 13% in the median and were mostly too high, most of all in the magnets Fe and FeSn, at 1.7 and 2.6 times the measured."}, "caution": "Some of these results are doubtful; see the notes after them.", "structure": {"cell": {"a": 6.024, "c": 7.321}, "sites": [["Ba", "1a", 0, 0, 0], ["Ba", "2d", "1/3", "2/3", 0.3291], ["Ca", "1b", 0, 0, 0.5], ["Te", "2d", "1/3", "2/3", 0.8274], ["O", "3e", 0.5, 0, 0], ["O", "6i", 0.1793, 0.8207, 0.6778]], "relaxed_in": "r²SCAN", "starting_structure": "a calculated one from the Alexandria database"}, "values": {"plasma_frequency_eV": null, "rms_fermi_velocity_1e5_m_per_s": null, "resistivity_times_mean_free_path_1e-16_ohm_m2": null}, "ground_state": {"method": "r²SCAN", "program": "dft", "energy_above_hull_meV_per_atom": 96, "magnetic_order": "none"}, "notes_on_the_results": {"notes": ["The sums over the Fermi surface are at 300 K, without spin–orbit coupling. The plasma frequency is Drude's, unscreened. All electrons are taken to have one mean free path λ, which isn't calculated. Correlations that make electrons heavier are left out. The figures below failed a check, so they are only a guide, and aren't given as values.", "The plasma frequency is 0.79 eV in the ab plane and 0.14 along c, with a root mean square of 0.65. The root-mean-square velocity is 5.70 × 10⁵ m/s. On their own k-mesh, these sums have 0.008 states per eV and atom at the Fermi level.", "The resistivity times λ is 449 × 10⁻¹⁶ Ω m² in the ab plane and 14000 along c, with a harmonic mean of 664. A product of over 999 isn't given as a value, since it is only rough, and the k-mesh's noise can make it far too low.", "With under 0.02 states per eV and atom at the Fermi level the sums are unsure, since the k-meshes may miss or misjudge such small pockets of carriers.", "These figures aren't quite converged: between the two densest k-meshes that were used, the lowest, the middle and the highest plasma frequency differ by 0.00, 0.05 and 0.05 eV, and their root mean square by 6%.", "A plasma frequency under 0.2 eV may be mostly the k-mesh's noise.", "A check of the slopes at some points suggests that the interpolation makes the plasma frequency about 4% too high.", "The remaining notes are on the crystal's structure and ground state.", "The ground state's bands, in r²SCAN, touch or overlap only slightly, and that functional can close a real gap."]}, "run_times": {"this_property": ["r²SCAN single point with band energies, 27 runs (15 atoms, 5×5×5 k-mesh): from 7 s (bands at 55 k-points) to 46 s (bands at 1,523 k-points) on 16 vCPUs (AMD EPYC), summing to 13 min.", "BoltzTraP2, band interpolation and Boltzmann transport, 5 runs (15 atoms, 2 bands): from 2 s (55 irreducible k-points) to 29 s (2,083 irreducible k-points) on 4 vCPUs (AMD EPYC), summing to 41 s.", "BoltzTraP2, band interpolation and Boltzmann transport, 2 runs (15 atoms, 2 bands): 2.0 min (5,438 irreducible k-points) and 25 min (16,754 irreducible k-points) on 32 vCPUs.", "Together these used 18 vCPU-hours."]}}